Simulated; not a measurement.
{"material": "amorphous Al₀.₉Zr₀.₁O₁.₁₃N₀.₂₈ on GaN", "family": "amorphous insulators on GaN and silicon carbide", "design": {"channel": "GaN", "host": "Al", "guest": "Zr", "share": 0.1, "nitrogen": 0.2}, "what": "one cell of amorphous Al₀.₉Zr₀.₁O₁.₁₃N₀.₂₈", "formula": "Al46Zr5N14O58", "method": "Quenched from the melt with the learned potential PET-MAD, which also gave the vibrations, and relaxed with its cell in r²SCAN (our DFT code). The gap with vibrations is from one snapshot, so its difference from the gap at rest is noisy. A gap is at Γ. It passes over one filled level for every 20 anions, and up to as many empty ones that are spread over fewer than ten atoms. The optical permittivity is from r²SCAN in VASP.", "check_against_measurements": {"summary": "Barriers for holes were compared with 18 photoemission values from three groups, mostly of simple oxides on GaN. A change of insulator within one group's values was 0.63 eV off, against 1.03 eV for predicting no change, but among the metal oxides alone it was hardly better than predicting no change. Barriers for electrons failed the same check (1.6 eV off, no better than no change), and oxynitrides, the interface's own dipole and the other properties are unchecked.", "properties": {"barrier for holes": {"bar": "missed, with an error in a change of 0.63 eV, where 0.5 was allowed and predicting no change gives 1.03", "least_change_taken_as_resolved": "0.65 eV"}}, "failed": {"barrier for electrons": "an error in a change of 1.63 eV, against a bar of 0.50 and 1.60 for predicting no change"}}, "known_limit": "Against 12 measured cases on GaN and SiC, ten of this method's conduction edges were within about 0.8 eV, as often high as low. MgO's was about 3 eV too low, and that of an oxide of Al and Ti 1.5 eV too high. So a change in the barrier for electrons between insulators was no better than predicting none.", "caveats": ["By our own rule, a cell is partly crystallised if its cations' strongest Bragg peak is over half a perfect crystal's. Glassy ones have 0.15 to 0.4 of it, and some lie between.", "The hybrid's gaps of these glasses can miss those of real films by about 2 eV either way. Silica's is 9.9 eV against a measured 8.9 (Afanas'ev and Stesmans, 2000), and MgO's barriers on GaN are 2.3 eV for holes and 0.1 for electrons, against a measured 1.2 and 2.8 (Supardan and colleagues, 2019)."], "quench_ps": 14.1, "partly_crystallised": false, "gap_ev": {"r2scan": 3.894, "hse06": 4.913, "dielectric_dependent_pbe0": 6.289, "dielectric_dependent_pbe0_with_vibrations": 5.867}, "cations": {"Al": {"anions_around": 4.152, "median_bond_angstrom": 1.81}, "Zr": {"anions_around": 6.0, "median_bond_angstrom": 2.192}}, "largest_force_left_ev_angstrom": 0.019, "structure_from_learned_potential": {"lattice_angstrom": [[11.414, 0.0, 0.0], [0.0, 11.414, 0.0], [0.0, 0.0, 11.414]], "sites_fractional": [["Al", 0.6194, 0.6519, 0.5841], ["Al", 0.6296, 0.5772, 0.8045], ["O", 0.8385, 0.6004, 0.6014], ["Al", 0.3781, 0.317, 0.3858], ["N", 0.3208, 0.1815, 0.1422], ["O", 0.8086, 0.3566, 0.5], ["O", 0.0812, 0.8541, 0.9906], ["Al", 0.0043, 0.6391, 0.8649], ["Al", 0.2108, 0.7017, 0.7119], ["O", 0.7953, 0.4113, 0.0594], ["Al", 0.1543, 0.4693, 0.5739], ["O", 0.3277, 0.2138, 0.891], ["Al", 0.1509, 0.4758, 0.9355], ["N", 0.2395, 0.6047, 0.5783], ["N", 0.5177, 0.9914, 0.5432], ["N", 0.9682, 0.8224, 0.2097], ["Al", 0.988, 0.359, 0.7683], ["Al", 0.5238, 0.3729, 0.6114], ["N", 0.7225, 0.9418, 0.7762], ["Al", 0.7003, 0.6619, 0.3216], ["O", 0.8976, 0.6402, 0.0422], ["O", 0.5802, 0.5765, 0.9423], ["O", 0.9145, 0.1004, 0.196], ["O", 0.6527, 0.713, 0.7272], ["Zr", 0.0994, 0.7131, 0.1214], ["Al", 0.9702, 0.3556, 0.4885], ["O", 0.2818, 0.4063, 0.2761], ["O", 0.1637, 0.9993, 0.8134], ["Al", 0.3974, 0.7061, 0.2117], ["O", 0.439, 0.3202, 0.7365], ["O", 0.1264, 0.0562, 0.236], ["Al", 0.0524, 0.164, 0.1462], ["Al", 0.9476, 0.0736, 0.5079], ["Zr", 0.3796, 0.345, 0.122], ["O", 0.8273, 0.1005, 0.6111], ["Al", 0.6796, 0.2986, 0.0742], ["O", 0.4773, 0.5612, 0.169], ["O", 0.2162, 0.4226, 0.0649], ["Al", 0.611, 0.8795, 0.1742], ["Al", 0.4827, 0.2423, 0.8681], ["O", 0.315, 0.9632, 0.9917], ["O", 0.0178, 0.0058, 0.6287], ["O", 0.0568, 0.6605, 0.7208], ["Al", 0.2736, 0.3062, 0.7547], ["O", 0.7427, 0.1793, 0.0061], ["Al", 0.7781, 0.7928, 0.7544], ["O", 0.1837, 0.8298, 0.6246], ["Al", 0.2744, 0.1004, 0.2748], ["O", 0.4696, 0.6965, 0.5746], ["O", 0.2494, 0.7324, 0.1865], ["N", 0.0319, 0.7067, 0.459], ["O", 0.8729, 0.8325, 0.6377], ["Zr", 0.7236, 0.0235, 0.9472], ["Al", 0.167, 0.9795, 0.6568], ["O", 0.8521, 0.6687, 0.3391], ["Al", 0.1751, 0.205, 0.5193], ["O", 0.0846, 0.2406, 0.7885], ["O", 0.115, 0.1322, 0.007], ["O", 0.4505, 0.7511, 0.0588], ["Al", 0.2092, 0.8839, 0.9057], ["Al", 0.8778, 0.9888, 0.7084], ["Al", 0.3766, 0.0737, 0.492], ["O", 0.4639, 0.1987, 0.4506], ["Al", 0.7623, 0.1213, 0.2645], ["O", 0.6973, 0.991, 0.2257], ["Al", 0.9916, 0.977, 0.2519], ["Al", 0.88, 0.3601, 0.1829], ["O", 0.4864, 0.3473, 0.2647], ["O", 0.7785, 0.5371, 0.8294], ["O", 0.2606, 0.7612, 0.8389], ["O", 0.2276, 0.3327, 0.5997], ["N", 0.682, 0.7249, 0.1683], ["O", 0.835, 0.3321, 0.7229], ["O", 0.4922, 0.8284, 0.2632], ["N", 0.7426, 0.281, 0.2292], ["O", 0.4646, 0.8786, 0.8206], ["N", 0.9206, 0.0282, 0.8622], ["O", 0.3003, 0.8038, 0.4279], ["O", 0.1254, 0.6281, 0.9659], ["O", 0.0147, 0.4241, 0.6303], ["Zr", 0.4654, 0.8346, 0.4381], ["Al", 0.8341, 0.7601, 0.1214], ["O", 0.5662, 0.1163, 0.8411], ["Al", 0.8537, 0.5107, 0.9619], ["Al", 0.1469, 0.4282, 0.2077], ["Al", 0.7862, 0.4791, 0.6786], ["O", 0.7273, 0.1356, 0.4142], ["O", 0.5785, 0.9406, 0.0314], ["Al", 0.497, 0.4975, 0.3186], ["Al", 0.9839, 0.5705, 0.3581], ["O", 0.6444, 0.7305, 0.4485], ["O", 0.2555, 0.2139, 0.3842], ["O", 0.6225, 0.2422, 0.6018], ["O", 0.5341, 0.3108, 0.0059], ["O", 0.8856, 0.446, 0.3123], ["O", 0.4175, 0.6313, 0.3578], ["O", 0.8998, 0.7593, 0.8503], ["O", 0.0312, 0.3159, 0.1748], ["O", 0.0677, 0.5618, 0.2228], ["Al", 0.9366, 0.7985, 0.3694], ["Al", 0.7754, 0.2437, 0.6083], ["O", 0.0749, 0.459, 0.4305], ["N", 0.6218, 0.4975, 0.6585], ["Al", 0.596, 0.1298, 0.4886], ["N", 0.0196, 0.2085, 0.4759], ["Al", 0.9425, 0.8876, 0.9333], ["O", 0.3609, 0.0054, 0.355], ["Al", 0.0586, 0.108, 0.8607], ["Al", 0.184, 0.7407, 0.4957], ["Al", 0.9546, 0.7013, 0.6054], ["Al", 0.5653, 0.6459, 0.0718], ["N", 0.4428, 0.4369, 0.4807], ["N", 0.9915, 0.4685, 0.8887], ["O", 0.2291, 0.4405, 0.8122], ["O", 0.6536, 0.5118, 0.341], ["O", 0.9404, 0.9563, 0.3993], ["Al", 0.3827, 0.5862, 0.507], ["N", 0.2574, 0.0898, 0.5939], ["Al", 0.4484, 0.878, 0.9721], ["O", 0.8201, 0.8856, 0.0275], ["Al", 0.7452, 0.3866, 0.3568], ["Al", 0.2757, 0.117, 0.0042], ["Zr", 0.555, 0.9802, 0.7261]]}, "structure_after_r2scan": {"lattice_angstrom": [[11.546, 0.104, -0.305], [0.104, 11.177, -0.103], [-0.305, -0.103, 11.48]], "sites_fractional": [["Al", 0.6066, 0.6549, 0.5816], ["Al", 0.6209, 0.588, 0.805], ["O", 0.8394, 0.6203, 0.6394], ["Al", 0.3754, 0.3189, 0.3863], ["N", 0.3238, 0.1774, 0.145], ["O", 0.81, 0.3575, 0.4958], ["O", 0.0798, 0.8576, 0.9964], ["Al", 0.012, 0.6373, 0.8548], ["Al", 0.2203, 0.7019, 0.717], ["O", 0.8034, 0.4117, 0.0566], ["Al", 0.1533, 0.4721, 0.5788], ["O", 0.3317, 0.2139, 0.8905], ["Al", 0.1514, 0.4732, 0.9348], ["N", 0.2436, 0.6054, 0.5815], ["N", 0.5188, 0.9883, 0.5415], ["N", 0.9661, 0.8221, 0.2162], ["Al", 0.9877, 0.3606, 0.7618], ["Al", 0.5233, 0.3746, 0.613], ["N", 0.7289, 0.9359, 0.7692], ["Al", 0.6994, 0.6615, 0.3231], ["O", 0.9023, 0.6412, 0.0522], ["O", 0.5648, 0.5766, 0.9354], ["O", 0.9146, 0.1023, 0.1944], ["O", 0.6443, 0.7244, 0.723], ["Zr", 0.0932, 0.7121, 0.1233], ["Al", 0.9688, 0.359, 0.483], ["O", 0.2847, 0.4072, 0.2748], ["O", 0.1671, 0.0007, 0.8221], ["Al", 0.3971, 0.7041, 0.2017], ["O", 0.4435, 0.3203, 0.7386], ["O", 0.1269, 0.0528, 0.2339], ["Al", 0.05, 0.1597, 0.1414], ["Al", 0.9546, 0.076, 0.5153], ["Zr", 0.3834, 0.3409, 0.1242], ["O", 0.8301, 0.1034, 0.6043], ["Al", 0.6861, 0.2997, 0.0656], ["O", 0.4782, 0.5555, 0.1667], ["O", 0.2153, 0.4172, 0.0645], ["Al", 0.6086, 0.8775, 0.1717], ["Al", 0.4857, 0.2348, 0.8685], ["O", 0.3182, 0.9621, 0.9952], ["O", 0.0222, 0.0115, 0.6396], ["O", 0.0682, 0.6624, 0.7189], ["Al", 0.2832, 0.3103, 0.7543], ["O", 0.7436, 0.1805, 0.9908], ["Al", 0.7877, 0.778, 0.736], ["O", 0.1916, 0.8333, 0.6319], ["Al", 0.2736, 0.0982, 0.2734], ["O", 0.4618, 0.7064, 0.5696], ["O", 0.2493, 0.7303, 0.1778], ["N", 0.0315, 0.7067, 0.4638], ["O", 0.8793, 0.8398, 0.6316], ["Zr", 0.7204, 0.0188, 0.9384], ["Al", 0.1717, 0.9854, 0.6665], ["O", 0.8503, 0.6691, 0.3452], ["Al", 0.1763, 0.2061, 0.5167], ["O", 0.0776, 0.2382, 0.7881], ["O", 0.1166, 0.1352, 0.0073], ["O", 0.4492, 0.749, 0.0571], ["Al", 0.2058, 0.8808, 0.9167], ["Al", 0.8765, 0.9898, 0.7077], ["Al", 0.3754, 0.0743, 0.4987], ["O", 0.4574, 0.2004, 0.46], ["Al", 0.7596, 0.1204, 0.2643], ["O", 0.7043, 0.9825, 0.2278], ["Al", 0.9928, 0.9795, 0.2571], ["Al", 0.8824, 0.357, 0.1843], ["O", 0.4859, 0.3414, 0.2714], ["O", 0.767, 0.5436, 0.8421], ["O", 0.2624, 0.7573, 0.8507], ["O", 0.229, 0.3336, 0.6033], ["N", 0.6817, 0.7207, 0.1671], ["O", 0.835, 0.3396, 0.7198], ["O", 0.4916, 0.8305, 0.2579], ["N", 0.7455, 0.2802, 0.2203], ["O", 0.4618, 0.868, 0.8185], ["N", 0.92, 0.0276, 0.863], ["O", 0.2876, 0.7997, 0.4229], ["O", 0.1242, 0.628, 0.968], ["O", 0.0146, 0.4279, 0.6279], ["Zr", 0.4528, 0.8369, 0.4272], ["Al", 0.8317, 0.7616, 0.1244], ["O", 0.562, 0.1022, 0.8349], ["Al", 0.8606, 0.5147, 0.9643], ["Al", 0.1494, 0.4255, 0.2032], ["Al", 0.781, 0.4891, 0.694], ["O", 0.7103, 0.1483, 0.4062], ["O", 0.5788, 0.9382, 0.0283], ["Al", 0.4976, 0.4965, 0.3213], ["Al", 0.9874, 0.5697, 0.3572], ["O", 0.6396, 0.726, 0.4491], ["O", 0.2535, 0.2138, 0.3841], ["O", 0.6254, 0.2463, 0.6027], ["O", 0.5356, 0.3064, 0.0074], ["O", 0.8883, 0.4404, 0.3175], ["O", 0.4169, 0.6346, 0.3519], ["O", 0.9051, 0.7542, 0.8464], ["O", 0.0325, 0.3153, 0.1723], ["O", 0.0691, 0.5599, 0.2266], ["Al", 0.9349, 0.801, 0.3722], ["Al", 0.7758, 0.2495, 0.6022], ["O", 0.0776, 0.4593, 0.4345], ["N", 0.6202, 0.5036, 0.659], ["Al", 0.5925, 0.1302, 0.4908], ["N", 0.0216, 0.2087, 0.4734], ["Al", 0.9395, 0.8855, 0.9341], ["O", 0.3593, 0.0017, 0.3599], ["Al", 0.055, 0.1071, 0.8609], ["Al", 0.1827, 0.744, 0.5023], ["Al", 0.9616, 0.7056, 0.6066], ["Al", 0.5624, 0.639, 0.0702], ["N", 0.4433, 0.442, 0.4804], ["N", 0.9905, 0.4719, 0.8825], ["O", 0.229, 0.4428, 0.8137], ["O", 0.6539, 0.5088, 0.3392], ["O", 0.9434, 0.9611, 0.402], ["Al", 0.3767, 0.592, 0.4999], ["N", 0.2588, 0.0887, 0.5955], ["Al", 0.4473, 0.8746, 0.9673], ["O", 0.8199, 0.882, 0.0236], ["Al", 0.7448, 0.3798, 0.3522], ["Al", 0.2754, 0.1181, 0.0014], ["Zr", 0.5568, 0.9558, 0.7213]]}, "run_times": ["r²SCAN and HSE06 on the channel's crystal in our DFT code (4 atoms): 11 s on 16 vCPUs (Intel Xeon).", "melt, quench and vibrations of the glass with PET-MAD, 6 runs (123 atoms): 1,452 to 2,868 s each on 4 vCPUs (AMD EPYC, Intel Xeon).", "r²SCAN relaxation of the glass in our DFT code, 6 runs (123 atoms): 143 to 448 s each on 16 vCPUs (AMD EPYC, Intel Xeon).", "levels of the glass in our DFT code, once with HSE06 and twice with dielectric-dependent PBE0, 6 runs (123 atoms): 158 to 233 s each on 16 vCPUs (AMD EPYC, Intel Xeon).", "melt and quench of the insulator on the channel with PET-MAD, 10 runs (306 atoms): 778 to 1,897 s each on 16 vCPUs (AMD EPYC, Intel Xeon).", "r²SCAN relaxation of the stack in our DFT code, 10 runs (396 atoms): 290 to 830 s each on 16 vCPUs (AMD EPYC)."]}